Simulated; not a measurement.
{"formula": "AuTeO4", "space_group": "P2_1/c", "property": "electric field gradients and quadrupole couplings", "method": {"name": "r²SCAN", "program": "dft", "known_error": "These runs use the DFT code's usual PAW data, as the ground state did."}, "notes": ["The gradients are for atoms at rest. Vzz is the tensor's principal value of largest size. A coupling is the size of eQVzz/h, for the isotope's tabulated quadrupole moment Q (Stone, IAEA, INDC(NDS)-0833, 2021). A site's number counts its element's sites in the structure's order.", "Spin–orbit coupling is left out, which can move the gradients at and beside Au and Te. In our tests it moved some heavy elements' by next to nothing, and Bi's in Bi₂Se₃ by over half.", "The gradients are those of the magnetic state, whose order, uneven filling of the orbitals or slight distortion can give a site a gradient or an asymmetry that the structure's symmetry forbids. Where it makes a site's atoms differ, the largest is given. An NQR line leaves out the hyperfine field of that order, which would split it.", "The remaining notes are on the crystal's structure and ground state.", "Without a U, r²SCAN can turn an insulating oxide or halide with moments into a metal.", "r²SCAN can give a metal moments that are too large, or that the real one lacks, and can choose the wrong order."], "caution": "Some of these results are doubtful; see the notes after them.", "values": {"sites": {"Au": {"Vzz_1e21_V_per_m2": -10.2, "asymmetry": 0.55, "Vzz_axis": "at 18° to its shortest bond (to O)", "isotope": "197Au", "quadrupole_coupling_size_MHz": 134, "highest_NQR_line_MHz": 70.4}, "Te": {"Vzz_1e21_V_per_m2": -11.9, "asymmetry": 0.31}, "O1": {"Vzz_1e21_V_per_m2": -16.0, "asymmetry": 0.52, "isotope": "17O", "quadrupole_coupling_size_MHz": 9.93, "highest_NQR_line_MHz": 2.84}, "O2": {"Vzz_1e21_V_per_m2": 14.8, "asymmetry": 0.49, "isotope": "17O", "quadrupole_coupling_size_MHz": 9.15, "highest_NQR_line_MHz": 2.63}}}, "structure": {"cell": {"a": 5.807, "b": 4.825, "c": 5.392, "beta": 105.66}, "sites": [["Au", "2a", 0, 0, 0], ["Te", "2d", 0.5, 0, 0.5], ["O", "4e", 0.1763, 0.1372, 0.3707], ["O", "4e", 0.3986, 0.6809, 0.2776]], "relaxed_in": "r²SCAN", "starting_structure": "a calculated one from the Alexandria database"}, "ground_state": {"method": "r²SCAN", "program": "dft", "energy_above_hull_meV_per_atom": 72, "magnetic_order": "antiferromagnetic"}, "notes_on_the_results": {"notes": ["By Löwdin's projections in the DFT code, Au's d orbitals hold 9.29 electrons, and dxy + dx²−y² − (dxz + dyz)/2 − dz² is +0.27, with z along the axis of Vzz. These counts move charge from anions to cations, so they compare only between sites with like neighbours, and to about 0.03 electron. A positive imbalance makes Vzz more positive, but uneven p orbitals, which aren't counted, often outweigh it.", "The gradient at Au is less sure than the known error says. Those of linear gold(I) were 11 to 38% too small, and those of square-planar gold(III) up to 1.9 mm/s off, most of all where the measured one is near zero.", "At Te, O1 and O2, a coarser mesh of k-points may change the gradient by up to a quarter, or by 0.04 × 10²¹ V/m² where it is small."]}, "run_times": {"this_property": ["r²SCAN single point with electric field gradients (12 atoms, 1,260 k-points, spin-polarised): 2.9 min on 16 vCPUs (Intel Xeon).", "r²SCAN single point with electric field gradients on a coarser k-mesh as a check (12 atoms, 648 k-points, spin-polarised): 77 s on 16 vCPUs (Intel Xeon).", "r²SCAN single point (12 atoms, 648 k-points, spin-polarised): 92 s on 16 vCPUs (AMD EPYC).", "Together these used 91 vCPU-minutes."]}}